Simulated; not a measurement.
{"formula": "RuOF2", "space_group": "Pca2_1", "property": "orbital make-up of the electronic states", "method": {"name": "r²SCAN+rVV10, with Löwdin's projections of the states", "program": "our DFT code", "known_error": "In our tests on 61 crystals, our DFT code and VASP agreed within 0.05 eV on a centre and 1 point on a share nine times in ten, but another choice of orbitals often changes a share by 10 to 60% of itself, and typically moves a centre by 0.1 eV, or by 0.3 for an early metal's d and 0.7 for a metal's p."}, "notes": ["Our DFT code projects the states on free atoms' orbitals, made orthogonal by Löwdin's method, and our own script averages over energy, so counts and shares are approximate.", "A shell's centre is the mean energy of the middle 80% of its filled states, over all its element's atoms, and its marks are the means around their 10% and 90% points. Its count includes its share of the bonds, so a formally empty shell has one too.", "What a shell has below the lowest energy that is counted, as in the 2s bands of N, O and F, is left out, so its count can be short.", "Energies are from the valence-band top, and states are counted down to −12 eV. A shell may have gaps between its marks, so its centre is a mean and needn't be a level. Weight in a distant band can pull a mark far out, and the centre too.", "The shares of the highest filled and the lowest empty state are means over any states that are degenerate with them. Those within 0.3 eV can differ, since a flatter band nearby can outweigh that state.", "The rest of the states lies in shells that aren't named, such as most elements' outer s, or in no orbital, as between the atoms. Most metals' empty p shells aren't projected on, so their neighbours' counts and shares take in part of that weight.", "The remaining notes are on the crystal's structure and ground state.", "Without a U, the gap in r²SCAN+rVV10 of a compound with moments on an open d shell can be several times too narrow.", "r²SCAN+rVV10 can choose the wrong magnetic order, or give one to a crystal that really has none."], "caution": "The crystal's structure or ground state is in some doubt; see the notes after the results.", "structure": {"cell": {"a": 4.938, "b": 7.388, "c": 4.926}, "sites": [["Ru", "4a", 0.0093, 0.1585, 0], ["O", "4a", 0.1549, 0.0672, 0.3519], ["F", "4a", 0.1409, 0.3797, 0.1014], ["F", "4a", 0.157, 0.7457, 0.1562]], "relaxed_in": "r²SCAN+rVV10", "starting_structure": "a calculated one from the Open Quantum Materials Database"}, "values": {"filled_shells": {"Ru 4d": {"electrons_per_atom": 5.8, "centre_eV": -3.4, "lower_mark_eV": -7.4, "upper_mark_eV": -0.3}, "O 2p": {"electrons_per_atom": 4.8, "centre_eV": -5.0, "lower_mark_eV": -7.4, "upper_mark_eV": -2.1}, "F 2p": {"electrons_per_atom": 5.5, "centre_eV": -4.41, "lower_mark_eV": -6.8, "upper_mark_eV": -2.2}}, "shares_within_0.3_eV_of_the_valence_band_top_percent": {"Ru 4d": 74, "F 2p": 15, "O 2p": 9, "the rest": 2}, "shares_within_0.3_eV_of_the_conduction_band_bottom_percent": {"Ru 4d": 72, "F 2p": 18, "O 2p": 8, "the rest": 2}, "shares_of_the_highest_filled_state_percent": {"Ru 4d": 75, "F 2p": 12, "O 2p": 11, "the rest": 2}, "shares_of_the_lowest_empty_state_percent": {"Ru 4d": 75, "F 2p": 19, "O 2p": 5, "the rest": 2}}, "ground_state": {"method": "r²SCAN+rVV10", "program": "our DFT code", "energy_above_hull_meV_per_atom": 51, "magnetic_order": "antiferromagnetic"}, "notes_on_the_results": {"notes": ["The remaining notes are on the crystal's structure and ground state.", "Another structure of this formula, one from OQMD in space group Immm, lies 20 meV per atom below the crystal.", "The ground state leaves out spin–orbit coupling, which is strong on Ru, and can change or remove the moments, and with them the order and any gap."]}, "run_times": {"this_property": ["Our DFT code, r²SCAN+rVV10 single point with density of states (16 atoms, 144 k-points, 968-point k-mesh for the density of states, spin-polarised): 1.7 min on 16 vCPUs (AMD EPYC)."]}}